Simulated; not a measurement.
{"formula": "CsGeBr3", "space_group": "Pm-3m", "property": "orbital make-up of the electronic states", "method": {"name": "r²SCAN+rVV10, with Löwdin's projections of the states", "program": "our DFT code", "known_error": "In our tests on 61 crystals, our DFT code and VASP agreed within 0.05 eV on a centre and 1 point on a share nine times in ten, but another choice of orbitals often changes a share by 10 to 60% of itself, and typically moves a centre by 0.1 eV, or by 0.3 for an early metal's d and 0.7 for a metal's p."}, "notes": ["Our DFT code projects the states on free atoms' orbitals, made orthogonal by Löwdin's method, and our own script averages over energy, so counts and shares are approximate.", "A shell's centre is the mean energy of the middle 80% of its filled states, over all its element's atoms, and its marks are the means around their 10% and 90% points. Its count includes its share of the bonds, so a formally empty shell has one too.", "Energies are from the valence-band top, and states are counted down to −17 eV. A shell may have gaps between its marks, so its centre is a mean and needn't be a level. Weight in a distant band can pull a mark far out, and the centre too.", "The shares of the highest filled and the lowest empty state are means over any states that are degenerate with them. Those within 0.3 eV can differ, since a flatter band nearby can outweigh that state.", "The rest of the states lies in shells that aren't named, such as most elements' outer s, or in no orbital, as between the atoms. Most metals' empty p shells aren't projected on, so their neighbours' counts and shares take in part of that weight.", "The empty d shell of Cs isn't projected on, so the other atoms' shares take in part of that weight.", "These states are calculated without spin–orbit coupling, which would split Br 4p and Cs 5p.", "The remaining notes are on the crystal's structure and ground state.", "A real form can lie above another if it is made at high pressure or temperature. DFT can also misrank two forms, as r²SCAN puts rutile above anatase, and hcp Co above bcc."], "caution": "Some of these results are doubtful; see the notes after them.", "structure": {"cell": {"a": 5.493}, "sites": [["Cs", "1a", 0, 0, 0], ["Ge", "1b", 0.5, 0.5, 0.5], ["Br", "3c", 0, 0.5, 0.5]], "relaxed_in": "r²SCAN+rVV10", "starting_structure": "a calculated one from the Materials Project"}, "values": {"filled_shells": {"Cs 5p": {"electrons_per_atom": 6.0, "centre_eV": -8.8, "lower_mark_eV": -8.9, "upper_mark_eV": -8.7}, "Ge 4s": {"electrons_per_atom": 1.9, "centre_eV": -7.67, "lower_mark_eV": -11.3, "upper_mark_eV": -1.8}, "Ge 4p": {"electrons_per_atom": 1.7, "centre_eV": null, "lower_mark_eV": null, "upper_mark_eV": -2.6}, "Br 4p": {"electrons_per_atom": 5.4, "centre_eV": -3.49, "lower_mark_eV": -5.7, "upper_mark_eV": -2.5}}, "shares_within_0.3_eV_of_the_valence_band_top_percent": {"Br 4p": 55, "Ge 4s": 35, "Ge 4p": 8, "the rest": 2}, "shares_within_0.3_eV_of_the_conduction_band_bottom_percent": {"Ge 4p": 83, "Br 4p": 4, "the rest": 14}, "shares_of_the_highest_filled_state_percent": {"Br 4p": 61, "Ge 4s": 39}, "shares_of_the_lowest_empty_state_percent": {"Ge 4p": 86, "the rest": 14}}, "ground_state": {"method": "r²SCAN+rVV10", "program": "our DFT code", "energy_above_hull_meV_per_atom": 8, "magnetic_order": "none"}, "notes_on_the_results": {"notes": ["Part of Ge 4p lies far down, among the s bands, which pull its lower mark down to −15.8 eV, and can pull its centre too, which comes out at −6.05 eV, so neither is given as a value.", "The highest energy at which Cs 5p holds most of the states is −8.70 eV, with no empty range between that and the next filled states.", "At the valence-band top the band is so light that few k-points lie near it, so the shares within 0.3 eV of it may be off by 10 points.", "The remaining notes are on the crystal's structure and ground state.", "The crystal lies 8 meV per atom above another structure of this formula, one from the Materials Project in space group R3m.", "At its size, the gap in r²SCAN+rVV10 is typically 20 to 40% too narrow, by our tests, and can be under half the real one."]}, "run_times": {"this_property": ["Our DFT code, r²SCAN+rVV10 single point with density of states (5 atoms, 6×6×6 k-mesh, 10×10×10 k-mesh for the density of states): 11 s on 4 vCPUs (AMD EPYC)."]}}